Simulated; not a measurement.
{"step": "SiH3CH3* → SiH2CH3* + H*", "covered_by": "CO*, 6 in the cell, or 5.7 a nm²", "face": "δ-Ni₂Si(100)", "about": "Part of a network of reactions for the thermal atomic layer deposition of Ni2Si on itself. The slab was cut from the crystal at rev-vdW-DF2's lattice (a = 5.016, b = 3.715, c = 7.040 Å), and is 6.9 Å thick, with its lowest 44% of atoms held and Ni outermost. In rev-vdW-DF2 it had the lowest surface energy, by only 1 to 3%, of 57 endings of 9 low-index faces that aren't polar, each in its smallest cell, at chemical potentials midway between those of the film's equilibria with its two neighbouring solids. In rev-vdW-DF2's tests of this slab with Cl, CO and an adatom, a finer k-mesh than the energies' moved an energy of adsorption by up to 0.007 eV (0.5%), a wider cell (where the site was the same) by 0.009 eV (0.7%), and more held layers by 0.07 eV (5.0%), where the percentages are of those energies' mean size. The film is taken to be this form of the crystal, though it may grow in another, or be amorphous.", "method": "Plane-wave PAW DFT in our DFT code. rev-vdW-DF2 made the structures and vibrations, from starts that learned potentials proposed, and r²SCAN+rVV10, optB88-vdW and RPBE are single points on those structures. optB88-vdW is close kin to rev-vdW-DF2, so their agreement shows little. RPBE has no dispersion, so it binds large fragments too weakly, to the slab and to each other. A star marks what is adsorbed. Energies are electronic, with no zero-point energy unless they say so. PET-MAD ran with D3 dispersion. The slab is Ni48Si24, with its lowest 32 atoms held, in a cell of 1.05 nm² by 25 Å, with a dipole correction. Its k-mesh is 2×2 shifted for structures and 3×3 for energies, which are extrapolated from a Gaussian smearing of 0.2 eV. Each energy had a search for lower electronic states. rev-vdW-DF2's also tested for a magnet, and the other methods have spin only where it found one. In a bond or a structure the slab's atoms are marked (s) and the layer's (l), and z is from the slab's highest atom under the layer alone. Atoms count as bonded within 1.22 times the sum of their covalent radii plus 0.1 Å, and hollows of different stacking aren't told apart. Wavenumbers are with the slab held still, so by the reduced mass the stretch of a bond to one of its atoms is too low, by up to about half where that atom is much the lighter. The layer is held still too, so the stretch of a heavy atom's bond to one of its light atoms can be several times too low. The layer's copies are spectators, and whatever the equation names is added to them. Every structure has that same count, which stay whole on the slab but are arranged anew, and its energy is taken against the layer alone, as its own search arranged it, which needn't be the lowest way. What is added can squeeze the spectators into the rest of a small cell, which can cost more than on a wide face at this coverage. Only a metal atom that is added, bare or in a complex, may bond to spectators, and not if one of its ligands is their like. Any other bond to one counts as another species, and so as another step. Whether such a layer would form, or last at a process's temperature, isn't tested here. Each reactant and product is at its lowest found, in a cell of its own with the whole layer. But SiH3CH3* was sought by landing the free molecule, so a lower form may lie behind a barrier. A path may pass through such a form, and the values still count from the given one.", "the_layer_alone_in_rev-vdW-DF2": {"copies_by_their_bonds": {"C to 1 Ni": 6}}, "search": "The learned potential PET-MAD began 18 scans and 40 guesses with the bonds half made, tried tops in 64 further arrangements of the spectators, and refined the lowest. DFT tried 3 of its lowest paths, and a lower one may exist. Moves between sites, of the spectators too, are taken to be faster than the step.", "known_errors": ["Against 15 barriers of small molecules on Ru, Rh, Ir and NiAl, derived from measurements (three are those of functionals that match molecular beams, one of them RPBE), the mean absolute error was 0.41 eV (46% of the mean size) in rev-vdW-DF2, 0.50 (55%) in r²SCAN+rVV10, 0.35 (39%) in optB88-vdW and 0.16 (18%) in RPBE. On average rev-vdW-DF2 put the 7 from the gas 0.56 eV (77%) too low, the 5 splittings on the surface 0.29 eV (31%) too low and the 3 recombinations 0.28 eV (22%) too high. In rev-vdW-DF2, 29 differences between them of over 0.2 eV (0.87 on average) were 58% off, and 86% had the right sign. So rev-vdW-DF2 missed our pass mark (0.2 eV and 25%, with differences under 50% off and 85% right in sign). RPBE met it. Trends between faces are barely tested. No measured case had a halogen, a precursor or a large ligand, or was on Mo or a silicide.", "That check is of clean faces. Among spectators only two values were checked, water's binding among O on Ru and CO's barrier to burning among O on Rh (with 0.44 of a layer, against the measured 0.5), and the mean absolute error was 0.18 eV (20% of the mean size) in rev-vdW-DF2, 0.33 (37%) in r²SCAN+rVV10, 0.18 (21%) in optB88-vdW and 0.27 (30%) in RPBE. These are too few for a pass.", "A lower arrangement may exist. A fragment that is no step's reactant has seldom had such a start.", "Of 161 random states and tops on covered faces, a search twice as long from another seed found one lower by over 0.1 eV for 29 (18%), by 1.12 eV at most, and only a higher one for 25. It found one for 1 of the 2 that had none.", "In 14 random cases with no spin in the narrower cells, VASP's r²SCAN+rVV10 gave the saddles' heights over their two ends within 0.008 eV of this program's on average (1.0% of their mean size), and 0.04 eV at worst."], "outcome": "In DFT a rough band between a minimum of the reactants and one of the products showed no saddle above both, so the top is the highest minimum on it.", "top_above_the_reactants_eV": {"covered": {"rev-vdW-DF2": 0.05, "r²SCAN+rVV10": 0.04, "optB88-vdW": 0.06, "RPBE": 0.07, "range": "0.03 eV, of values near zero (0.02 eV without RPBE)"}, "clean": {"rev-vdW-DF2": 0.19, "r²SCAN+rVV10": 0.22, "optB88-vdW": 0.21, "RPBE": 0.17}}, "top_above_the_free_molecule_eV": {"covered": {"rev-vdW-DF2": -1.33, "r²SCAN+rVV10": -1.59, "optB88-vdW": -1.28, "RPBE": -0.39, "range": "1.20 eV, 105% of their mean size (0.31 eV without RPBE)", "signs": "agree"}, "clean": {"rev-vdW-DF2": -1.61, "r²SCAN+rVV10": -1.88, "optB88-vdW": -1.45, "RPBE": -0.87}}, "top_above_the_products_eV": {"covered": {"rev-vdW-DF2": 0.01, "r²SCAN+rVV10": 0.07, "optB88-vdW": 0.0, "RPBE": -0.07, "range": "0.14 eV, of values near zero (0.07 eV without RPBE)"}, "clean": {"rev-vdW-DF2": 0.65, "r²SCAN+rVV10": 0.77, "optB88-vdW": 0.53, "RPBE": 0.57}}, "reaction_energy_eV": {"covered": {"rev-vdW-DF2": 0.04, "r²SCAN+rVV10": -0.03, "optB88-vdW": 0.07, "RPBE": 0.14, "range": "0.17 eV, of values near zero (0.10 eV without RPBE)", "signs": "too near zero to tell"}, "clean": {"rev-vdW-DF2": -0.46, "r²SCAN+rVV10": -0.55, "optB88-vdW": -0.32, "RPBE": -0.39}}, "rise_of_the_top_from_the_clean_face_eV": {"rev-vdW-DF2": 0.28, "r²SCAN+rVV10": 0.29, "optB88-vdW": 0.18, "RPBE": 0.48, "range": "0.30 eV, 98% of their mean size (0.11 eV without RPBE)", "signs": "agree"}, "entrance": "PET-MAD pressed the molecule through the layer onto the slab and lifted it off in several ways, and DFT relaxed only the highest point of the lowest one or two, with the height of its centre held and springs that keep its bonds from stretching far, which can raise it. A point whose layer then moved by over 0.8 Å is passed over, so the easiest way in may be lower. It lay 5.0 Å from the slab, and at -0.16 eV against the free molecule in rev-vdW-DF2. So no clear barrier over the gas was seen, but the potential may hide one further in. The layer moved by up to 0.3 Å in that relaxation, so a point further in may lie higher.", "rates": {"about": "By transition-state theory, at kT/h over the highest in free energy of the top and the two sides, with no tunnelling, diffusion or count of equivalent paths. Where two fragments meet, a constant is per site, and is to be multiplied by both coverages. The adsorbate's atoms vibrate harmonically on a rigid slab, with imaginary modes and those under 50 cm⁻¹ raised to that, which understates the entropy of what is loosely bound. They leave out the layer's own vibrations and the entropy of its arrangements.", "°C": [200, 300, 400], "forward": {"rev-vdW-DF2_zero_point_change_to_the_top_eV": -0.02, "rev-vdW-DF2_prefactor_over_the_top_at_300_°C_per_s": "1.4e+13", "log10_rate_constant_per_s": {"rev-vdW-DF2": [12.7, 12.8, 12.9], "r²SCAN+rVV10": [12.8, 12.9, 13.1], "optB88-vdW": [12.4, 12.6, 12.8], "RPBE": [11.6, 11.9, 12.2], "range": [1.2, 1.0, 0.9], "range_without_RPBE": [0.4, 0.3, 0.3]}}, "backward": {"rev-vdW-DF2_zero_point_change_to_the_top_eV": -0.01, "rev-vdW-DF2_prefactor_over_the_top_at_300_°C_per_s": "1.3e+13", "log10_rate_constant_per_s": {"rev-vdW-DF2": [13.0, 13.1, 13.1], "r²SCAN+rVV10": [12.3, 12.6, 12.7], "optB88-vdW": [13.0, 13.1, 13.1], "RPBE": [13.0, 13.1, 13.1], "range": [0.7, 0.5, 0.4], "range_without_RPBE": [0.7, 0.5, 0.4]}}, "from_the_gas": {"about": "Of an ideal gas that is trapped at every collision, and then either leaves or takes this step, on 15 sites a nm². It assumes a free way to where the path begins, which may be a ready hole in the layer, so the real chance may be orders of magnitude lower.", "collisions_per_site_and_s_at_10_Pa": [12000.0, 11000.0, 10000.0], "log10_chance_per_collision_if_the_way_in_is_free": {"rev-vdW-DF2": [0.0, 0.0, 0.0], "r²SCAN+rVV10": [0.0, 0.0, 0.0], "optB88-vdW": [0.0, 0.0, 0.0], "RPBE": [-0.7, -1.1, -1.3], "range": [0.7, 1.1, 1.3], "range_without_RPBE": [0.0, 0.0, 0.0]}}}, "in_rev-vdW-DF2": {"apart": {"SiH3CH3*": "Si to 2 Ni; H to 1 Ni (×2)", "SiH2CH3*": "Si to 2 Ni; H to 1 Ni", "H*": "H to 1 Ni and 1 Si"}, "along_the_path": {"before": {"eV_against_the_top_on_the_structures_mesh": -0.05, "parting_Si5–H7_Å": 1.77, "bonded": "Si to 2 Ni; H to 1 Ni (×2)"}, "top": {"eV_against_the_top_on_the_structures_mesh": 0.0, "parting_Si5–H7_Å": 2.38, "bonded": "Si to 2 Ni; H to 1 Ni and 1 Si; H to 1 Ni"}, "after": {"eV_against_the_top_on_the_structures_mesh": 0.0, "parting_Si5–H7_Å": 2.38, "bonded": "Si to 2 Ni; H to 1 Ni and 1 Si; H to 1 Ni"}}, "at_the_top": {"bonds_to_the_slab_Å": {"Si5–Ni(s)": [2.28, 2.32], "H7–Ni(s)": [1.55], "H7–Si(s)": [1.85], "H8–Ni(s)": [1.6]}, "own_bonds_Å": {"C1–H2": 1.1, "C1–H3": 1.09, "C1–H4": 1.1, "C1–Si5": 1.87, "Si5–H6": 1.49, "Si5–H8": 1.69}, "bader_charge_e": -0.02, "bader_charges_e": {"C1": -0.72, "H2": 0.03, "H3": 0.03, "H4": 0.03, "Si5": 2.04, "H6": -0.65, "H7": -0.3, "H8": -0.48}, "work_function_eV": {"the_layer_alone": 5.7, "with_it": 5.33}, "wavenumbers_cm-1": "95 109 166 170 196 288 412 457 488 653 679 716 749 881 1147 1231 1395 1402 1563 1654 2156 2950 3015 3072", "to_the_nearest_spectators_Å": ["H3–C(l) 2.70", "H3–C(l) 2.78", "H6–C(l) 2.80"], "structure_Å": "C1 0.00 0.00 2.99; H2 -0.57 -0.22 3.91; H3 0.52 -0.91 2.69; H4 0.75 0.77 3.23; Si5 -1.19 0.62 1.69; H6 -2.02 1.69 2.31; H7 0.39 2.09 0.68; H8 -2.31 -0.64 1.57; Ni(s) -0.35 1.25 -0.38; Ni(s) -2.09 -0.59 -0.02; Si(s) 1.21 2.88 -0.78; C(l) 2.84 -1.21 1.32; C(l) 0.44 -3.52 1.73; C(l) -2.91 4.15 1.33"}}, "notes": ["Where a top lies below the reactants or the products, the barrier is only the rise to the higher of those."], "doubts": ["Some of these results are doubtful; see the notes after them."], "notes_on_the_results": {"doubts": ["On PET-MAD 7 of 40 starts of SiH3CH3* on the clean face broke up, so it may split as it lands. Its state is only the lowest that stayed whole.", "Another path has a saddle in rev-vdW-DF2, at +0.52 eV from this top."]}, "run_times": ["a search for a fragment's layers with the learned potential PET-MAD (112 atoms): 4,357 s on 16 vCPUs (AMD EPYC).", "anneals by molecular dynamics, and relaxations with a learned potential, and not DFT (84 atoms): 110 s on one shared H100.", "relaxations with a learned potential, and not DFT (84 atoms): 2 s on one shared H100.", "rev-vdW-DF2 relaxation of a slab in our DFT code, 5 runs (84 atoms): 111 to 333 s each on 16 vCPUs (AMD EPYC, Intel Xeon).", "rev-vdW-DF2 single point on a slab in our DFT code, with a search for lower electronic states, 4 runs (84 to 92 atoms): 28 to 460 s each on 16 vCPUs (AMD EPYC, Intel Xeon).", "a search for a fragment's poses with the learned potential PET-MAD (80 atoms): 400 s on 16 vCPUs (AMD EPYC).", "a search for a step's saddles with the learned potential PET-MAD, 2 runs (80 to 92 atoms): 605 to 1,348 s each on 16 vCPUs (AMD EPYC, Intel Xeon).", "a search for a fragment's poses among spectators with the learned potential PET-MAD (92 atoms): 964 s on 16 vCPUs (Intel Xeon).", "rev-vdW-DF2 search for a saddle and its ends in our DFT code, with the learned potential PET-MAD choosing the steps (92 atoms): 3,012 s on 16 vCPUs (Intel Xeon).", "r²SCAN+rVV10 single point on a slab in our DFT code, with a search for lower electronic states, 2 runs (84 to 92 atoms): 256 to 463 s each on 16 vCPUs (Intel Xeon).", "optB88-vdW single point on a slab in our DFT code, with a search for lower electronic states, 2 runs (84 to 92 atoms): 91 to 115 s each on 16 vCPUs (Intel Xeon).", "RPBE single point on a slab in our DFT code, with a search for lower electronic states, 2 runs (84 to 92 atoms): 32 to 78 s each on 16 vCPUs (AMD EPYC, Intel Xeon).", "rev-vdW-DF2 force constants of an adsorbate by finite differences in our DFT code, 2 runs (92 atoms): 816 to 826 s each on 16 vCPUs (Intel Xeon)."]}